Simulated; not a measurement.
{"guest": "B", "face": "Rh(211)", "about": "B on the face and between the atoms under it. That bears on whether it gathers at the face of a growing film of Rh, or is buried in it. The face was cut from the crystal with a = 3.81 Å. It has (111) terraces three atoms wide, between (100) steps. In r²SCAN+rVV10 a thinner clean slab has a lower magnetic state, which isn't used.", "coverage": "1 B atom in the cell, or 1.4 on each nm²", "method": "Plane-wave PAW DFT in VASP 6.6.1, with its usual datasets at 450 eV. rev-vdW-DF2 made the structures, from the proposals of the learned potential PET-MAD. RPBE, BEEF-vdW and r²SCAN+rVV10 are single points on those, with all lengths scaled to each one's own lattice. The face is an ideal one, in a small cell with no other defect, and energies are electronic unless they say otherwise. The slab is Rh56, 10.0 Å thick with its lowest 16 atoms held, in a cell of 0.71 nm² by 23.6 Å. Its k-mesh is 3×3 for structures and 4×4 shifted for energies, which are extrapolated from a Gaussian smearing of 0.2 eV, and have a dipole correction. The slab's runs have no spin, and each state was tested for a magnet from one start in rev-vdW-DF2. Against rev-vdW-DF2's, lengths are +1.2% in RPBE, +1.2% in BEEF-vdW, -0.3% in r²SCAN+rVV10. A depth is measured from the surface that a ball of radius 4 Å traces as it rolls over the film's nuclei. An atom is on the face where that is negative, shallow down to 2.15 Å, and deep from there to 4.3 Å.", "search": "PET-MAD relaxed 217 starts of the atom, on the face and under it, and found 13 minima that leave the other atoms on their sites. DFT relaxed the lowest few of each zone, and also started in up to three shallow holes where PET-MAD has no minimum. A zone's state is the lowest that ended there. Any structure in which whole planes of the film had slid was set aside, even if lower, since these values are for the unfaulted film. PET-MAD then tried 17 bands between near minima, and 48 pushes of the atom. A top is the highest saddle that DFT converged on the lowest route that was found between two states, and was followed down on both sides. A route may begin at any site on the face whose depth is less than −0.8 Å, since moves along the face are taken to be easier. A lower state or route may exist, and a hop this near the face needn't have the bulk's barrier.", "known_errors": ["Our check against measurements, mostly quoted ones, had only lone atoms in pure metals, with no halogen and only two on a lattice site. It added the interstitials' zero-point energies. For the deepest H's energy against the enthalpy of solution in the bulk, in 14 cases (H), rev-vdW-DF2 was off by a mean 0.11 eV (24% of their mean size), and by 21% in the changes between them, which met our mark. The first figure is 42% in RPBE, 52% in BEEF-vdW and 23% in r²SCAN+rVV10. For the face's state against the deepest, beside the enthalpy of segregation, in 15 cases (C, S, Si and H), rev-vdW-DF2 was off by a mean 0.29 eV (23% of their mean size), and by 56% in the changes between them, which missed our mark. The first figure is 25% in RPBE, 25% in BEEF-vdW and 30% in r²SCAN+rVV10. Those on a lattice site were off by 0.70 eV (50%) and 0.75 eV (79%), against measurements that we had marked beforehand as weak.", "For the barriers against measured ones, most of which are of diffusion in the bulk and were set beside the inner hop's, in 15 cases (C, H, N and O), rev-vdW-DF2 was off by a mean 0.24 eV (18% of their mean size), and by 34% in the changes between them, which missed our mark. The first figure is 17% in RPBE, 19% in BEEF-vdW and 19% in r²SCAN+rVV10.", "In random samples, the differences between a case's states and tops moved by a mean 0.01 eV (1% of their mean size) and at most 0.10 eV, in 174 cases, with two more k-points each way in rev-vdW-DF2. Lone atoms' formation energies then moved by a mean 0.01 eV (1% of their mean size) and at most 0.14 eV, in 171 cases. The Bader charges' grid wasn't tested.", "Our DFT code, a second code with its own datasets, differed on the energies between states and tops by a mean 0.02 eV (1% of their mean size) and at most 0.14 eV, in 122 cases, and in r²SCAN+rVV10 by a mean 0.02 eV (1% of their mean size) and at most 0.15 eV, in 122 cases. It didn't repeat the formation energies.", "On lattice sites, a larger slab moved those differences in rev-vdW-DF2 by a mean 0.11 eV (13% of their mean size) and at most 0.53 eV, in 18 cases, and the formation energies by a mean 0.09 eV (5% of their mean size) and at most 0.59 eV, in 20 cases.", "Between the atoms, a larger slab moved those differences in rev-vdW-DF2 by a mean 0.08 eV (4% of their mean size) and at most 0.37 eV, in 9 cases, and the formation energies by a mean 0.05 eV (4% of their mean size) and at most 0.20 eV, in 9 cases.", "With three times the starts, on the same potential, 1 of 119 states and 1 of 15 tops were new or over 0.05 eV lower."], "states": {"on the face": {"formation_energy_eV": {"from": "BH3 less 3/2 H2, in the gas", "rev-vdW-DF2": -2.12, "RPBE": -1.89, "BEEF-vdW": -1.85, "r²SCAN+rVV10": -2.23, "range": "0.38 eV, 19% of their mean size", "signs": "agree"}, "in_rev-vdW-DF2": {"depth_Å": -0.74, "height_over_the_clean_face's_outermost_atoms_Å": -0.21, "nearest_neighbours_Å": {"Rh": [2.03, 2.03, 2.04, 2.04, 2.43]}, "bader_charge_e": 0.27, "largest_move_of_a_film_atom_Å": 0.13, "strain_energy_of_the_film_without_its_guests_on_the_structures_mesh_eV": 0.21, "wavenumbers_cm-1": "287 567 581", "it_and_its_neighbours_Å": "B 0.00 0.00 -0.21; Rh -0.20 -1.65 -1.39; Rh 1.57 0.52 -1.39; Rh -0.22 2.00 0.11; Rh -2.00 -0.19 0.11; Rh -1.05 0.86 -2.22"}}, "shallow": {"formation_energy_eV": {"from": "BH3 less 3/2 H2, in the gas", "rev-vdW-DF2": -1.58, "RPBE": -1.45, "BEEF-vdW": -1.47, "r²SCAN+rVV10": -1.61, "range": "0.16 eV, 10% of their mean size", "signs": "agree"}, "energy_over_that_on_the_face_eV": {"rev-vdW-DF2": 0.54, "RPBE": 0.44, "BEEF-vdW": 0.38, "r²SCAN+rVV10": 0.62, "range": "0.24 eV, 48% of their mean size", "signs": "agree"}, "in_rev-vdW-DF2": {"depth_Å": 1.08, "height_over_the_clean_face's_outermost_atoms_Å": -2.06, "nearest_neighbours_Å": {"Rh": [2.03, 2.03, 2.03, 2.07, 2.07, 2.08]}, "bader_charge_e": 0.33, "largest_move_of_a_film_atom_Å": 0.28, "strain_energy_of_the_film_without_its_guests_on_the_structures_mesh_eV": 0.87, "wavenumbers_cm-1": "550 587 614", "it_and_its_neighbours_Å": "B 0.00 0.00 -2.06; Rh -1.78 -0.43 -1.19; Rh 0.06 1.83 -1.19; Rh 0.97 -0.79 -0.46; Rh 0.03 -1.84 -3.02; Rh 1.81 0.34 -3.02; Rh -0.86 0.70 -3.82"}}, "deep": {"formation_energy_eV": {"from": "BH3 less 3/2 H2, in the gas", "rev-vdW-DF2": -1.19, "RPBE": -1.1, "BEEF-vdW": -1.13, "r²SCAN+rVV10": -1.19, "range": "0.09 eV, 8% of their mean size", "signs": "agree"}, "energy_over_that_on_the_face_eV": {"rev-vdW-DF2": 0.93, "RPBE": 0.79, "BEEF-vdW": 0.72, "r²SCAN+rVV10": 1.04, "range": "0.32 eV, 37% of their mean size", "signs": "agree"}, "in_rev-vdW-DF2": {"depth_Å": 3.14, "height_over_the_clean_face's_outermost_atoms_Å": -3.71, "nearest_neighbours_Å": {"Rh": [2.03, 2.03, 2.03, 2.03, 2.03, 2.04]}, "bader_charge_e": 0.34, "largest_move_of_a_film_atom_Å": 0.19, "strain_energy_of_the_film_without_its_guests_on_the_structures_mesh_eV": 0.78, "wavenumbers_cm-1": "623 630 634", "it_and_its_neighbours_Å": "B 0.00 0.00 -3.71; Rh -0.02 1.86 -2.89; Rh -1.82 -0.36 -2.89; Rh 0.92 -0.75 -2.07; Rh -0.01 -1.84 -4.57; Rh 1.80 0.38 -4.57; Rh -0.91 0.74 -5.38"}}}, "barriers": {"rates": "By transition-state theory for one atom, at kT/h over the highest in free energy of the top and the two states, with no tunnelling or count of equivalent paths. Only that atom vibrates, harmonically and as in rev-vdW-DF2, with modes under 50 cm⁻¹ raised to that. At a top it has the two modes across its own motion.", "°C": [200, 300, 400], "from the face to the shallow state": {"route": "PET-MAD's route has 3 saddles, of which DFT tried the highest 3.", "inward": {"barrier_eV": {"rev-vdW-DF2": 1.09, "RPBE": 1.01, "BEEF-vdW": 0.91, "r²SCAN+rVV10": 1.21, "range": "0.30 eV, 28% of their mean size"}, "rev-vdW-DF2_zero_point_change_to_the_top_eV": -0.02, "rev-vdW-DF2_prefactor_at_300_°C_per_s": "7.8e+12", "log10_rate_constant_per_s": {"rev-vdW-DF2": [1.5, 3.5, 4.9], "RPBE": [2.3, 4.2, 5.5], "BEEF-vdW": [3.3, 5.0, 6.2], "r²SCAN+rVV10": [0.2, 2.5, 4.0], "range": [3.1, 2.5, 2.2]}}, "outward": {"barrier_eV": {"rev-vdW-DF2": 0.55, "RPBE": 0.57, "BEEF-vdW": 0.53, "r²SCAN+rVV10": 0.58, "range": "0.05 eV, 9% of their mean size"}, "rev-vdW-DF2_zero_point_change_to_the_top_eV": -0.04, "rev-vdW-DF2_prefactor_at_300_°C_per_s": "1.2e+13", "log10_rate_constant_per_s": {"rev-vdW-DF2": [7.6, 8.6, 9.3], "RPBE": [7.3, 8.4, 9.1], "BEEF-vdW": [7.8, 8.8, 9.4], "r²SCAN+rVV10": [7.2, 8.3, 9.1], "range": [0.6, 0.5, 0.3]}}, "top_in_rev-vdW-DF2": {"depth_Å": 1.25, "height_over_the_clean_face's_outermost_atoms_Å": -1.45, "nearest_neighbours_Å": {"Rh": [1.88, 2.02, 2.12, 2.3]}, "bader_charge_e": 0.57, "largest_move_of_a_film_atom_Å": 1.14, "strain_energy_of_the_film_without_its_guests_on_the_structures_mesh_eV": 1.78, "wavenumbers_cm-1": "298 805", "it_and_its_neighbours_Å": "B 0.00 0.00 -1.45; Rh -0.02 0.50 0.36; Rh -0.81 -0.96 -3.04; Rh 0.92 1.17 -2.97; Rh 1.77 -1.26 -2.22"}, "minima_on_its_two_sides_in_rev-vdW-DF2": {"outer": {"is": "shallow", "depth_Å": 0.69, "eV_against_the_top_on_the_structures_mesh": -0.33}, "inner": {"is": "shallow", "depth_Å": 1.09, "eV_against_the_top_on_the_structures_mesh": -0.56}}}, "from the shallow state to the deep state": {"route": "PET-MAD's route has 2 saddles, of which DFT tried the highest 1. DFT tried the tops of 2 routes.", "inward": {"barrier_eV": {"rev-vdW-DF2": 2.27, "RPBE": 2.14, "BEEF-vdW": 2.11, "r²SCAN+rVV10": 2.37, "range": "0.26 eV, 12% of their mean size"}, "rev-vdW-DF2_zero_point_change_to_the_top_eV": -0.03, "rev-vdW-DF2_prefactor_at_300_°C_per_s": "9.3e+12", "log10_rate_constant_per_s": {"rev-vdW-DF2": [-10.9, -6.7, -3.8], "RPBE": [-9.6, -5.6, -2.8], "BEEF-vdW": [-9.2, -5.3, -2.6], "r²SCAN+rVV10": [-12.0, -7.6, -4.5], "range": [2.8, 2.3, 1.9]}}, "outward": {"barrier_eV": {"rev-vdW-DF2": 1.88, "RPBE": 1.79, "BEEF-vdW": 1.77, "r²SCAN+rVV10": 1.95, "range": "0.18 eV, 10% of their mean size"}, "rev-vdW-DF2_zero_point_change_to_the_top_eV": -0.04, "rev-vdW-DF2_prefactor_at_300_°C_per_s": "1.0e+13", "log10_rate_constant_per_s": {"rev-vdW-DF2": [-6.6, -3.2, -0.7], "RPBE": [-5.7, -2.4, -0.1], "BEEF-vdW": [-5.5, -2.2, 0.1], "r²SCAN+rVV10": [-7.4, -3.8, -1.2], "range": [1.9, 1.6, 1.3]}}, "top_in_rev-vdW-DF2": {"depth_Å": 2.56, "height_over_the_clean_face's_outermost_atoms_Å": -3.21, "nearest_neighbours_Å": {"Rh": [1.88, 1.97, 2.0, 2.06]}, "bader_charge_e": 0.65, "largest_move_of_a_film_atom_Å": 0.85, "strain_energy_of_the_film_without_its_guests_on_the_structures_mesh_eV": 2.22, "wavenumbers_cm-1": "434 829", "it_and_its_neighbours_Å": "B 0.00 0.00 -3.21; Rh -0.56 0.18 -1.42; Rh 0.51 1.25 -4.64; Rh 1.39 -1.33 -3.76; Rh -1.24 -0.94 -4.55"}, "minima_on_its_two_sides_in_rev-vdW-DF2": {"outer": {"is": "shallow", "depth_Å": 1.71, "eV_against_the_top_on_the_structures_mesh": -2.12}, "inner": {"is": "deep", "depth_Å": 3.14, "eV_against_the_top_on_the_structures_mesh": -1.86}}}}, "run_times": ["rev-vdW-DF2 single points on a crystal at several volumes in VASP (1 atoms): 361 s on 16 vCPUs (AMD EPYC).", "RPBE single points on a crystal at several volumes in VASP (1 atoms): 28 s on 16 vCPUs (Intel Xeon).", "BEEF-vdW single points on a crystal at several volumes in VASP (1 atoms): 242 s on 16 vCPUs (Intel Xeon).", "r²SCAN+rVV10 single points on a crystal at several volumes in VASP (1 atoms): 82 s on 16 vCPUs (AMD EPYC).", "a search with the learned potential PET-MAD, 6 runs (56 to 57 atoms): 17 to 1,049 s each on 16 vCPUs (AMD EPYC, Intel Xeon).", "rev-vdW-DF2 relaxation of a slab in VASP, with the learned potential PET-MAD choosing the steps, 13 runs (56 to 57 atoms): 1,001 to 3,327 s each on 16 vCPUs (AMD EPYC, Intel Xeon).", "rev-vdW-DF2 single point on a slab in VASP, with Bader's charges by critic2, 8 runs (56 to 57 atoms): 820 to 1,574 s each on 16 vCPUs (AMD EPYC).", "RPBE, BEEF-vdW and r²SCAN+rVV10 single points on a slab in VASP, 6 runs (56 to 57 atoms): 3,254 to 6,411 s each on 16 vCPUs (AMD EPYC, Intel Xeon).", "rev-vdW-DF2 test for spin in VASP (56 atoms): 4,342 s on 16 vCPUs (AMD EPYC).", "rev-vdW-DF2 test for spin, force constants of a guest, and single point without it in VASP, 5 runs (57 atoms): 6,928 to 18,352 s each on 16 vCPUs (AMD EPYC, Intel Xeon).", "rev-vdW-DF2 search for a saddle in VASP, with the learned potential PET-MAD choosing the steps, 5 runs (57 atoms): 2,455 to 3,976 s each on 16 vCPUs (AMD EPYC).", "rev-vdW-DF2 relaxations from a saddle's two sides in VASP, with the learned potential PET-MAD choosing the steps, 3 runs (57 atoms): 4,858 to 11,269 s each on 16 vCPUs (AMD EPYC, Intel Xeon).", "rev-vdW-DF2 band between two minima in VASP, with the learned potential PET-MAD choosing the steps, 2 runs (57 atoms): 18,300 to 20,624 s each on 32 vCPUs (AMD EPYC, Intel Xeon).", "rev-vdW-DF2 relaxation of a molecule, and its single points in four functionals, in VASP, 2 runs (2 to 4 atoms): 132 to 462 s each on 16 vCPUs (AMD EPYC)."]}